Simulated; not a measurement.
{"material": "amorphous Ta₀.₇Mg₀.₃O₂.₀₅ on monolayer WSe₂", "family": "amorphous insulators on monolayer channels", "design": {"channel": "WSe2", "host": "Ta", "guest": "Mg", "share": 0.3, "nitrogen": 0}, "what": "one periodic stack of amorphous Ta₀.₇Mg₀.₃O₂.₀₅ and monolayer WSe₂, with two interfaces", "formula": "Mg12Ta28W12H8O86Se24", "method": "A stack is periodic, with one perfect trigonal prismatic sheet of 12 formula units between the two faces of a film of the insulator. The film was melted and quenched alone by the learned potential PET-MAD, with every mass set to 25 u, and four hydrogens on each face, which extra anions balance (two H₂O in an oxide). Restraints kept it within 21 Å, the anions apart, and each hydrogen on an anion near its face. That potential, with D3's dispersion, laid the sheet on the film and set the stack's height. Then r²SCAN+rVV10 relaxed its atoms for up to about eight steps at Γ, and r²SCAN at one other k-point lined up the sheet and the film's middle by the potentials at their atoms. The insulator's edges are medians over 6 cells of the glass alone, which PET-MAD quenched and r²SCAN relaxed. They are from PBE0 with 1/ε∞ of exact exchange, in one snapshot of PET-MAD's zero-point and 300 K vibrations. The sheet is cut from the 2H crystal, as r²SCAN+rVV10 relaxes that. Its edges are the free sheet's in HSE06, each moved as spin–orbit coupling moves r²SCAN's. The code is our DFT code, but for the crystal, the spin–orbit shifts and the glass's ε∞, which are VASP's.", "check_against_measurements": {"summary": "This method failed its check, against 20 barriers for holes by photoemission on MoS₂ and WS₂ of one or more layers. A change of insulator was 1.31 eV off (root mean square), where 0.5 was allowed and predicting no change gives 1.28. The values were 1.0 eV off, and the worst, one each of TiO₂ and ZnO, 2.5 eV. Three changes of channel on silica were 0.95 eV off, against 0.57. Six conduction edges by internal photoemission were from 0.4 eV too low to 1.4 eV too high. These figures are from before hydrogen was tethered to the anions in the melt. The channel's gap, which the barrier for electrons subtracts, is unchecked, as are the density, the permittivity and the bonds.", "properties": {}}, "caveats": ["The barriers rest on the dipoles of the film's faces, which the potential and the assumed amount of hydrogen set, and the standard errors leave that out. The potential feels no long-range field, and nothing keeps a film unpolarised. So a stack's barriers are for the film's middle, between faces whose own can differ by 2 eV. An insulator that is grown on a sheet may meet it quite differently, and its screening of the sheet's gap isn't included.", "A stack has a gap if r²SCAN gives it over 0.3 eV at its one k-point. The others are averaged in, and the mean is unsound if they are the majority.", "By our own rule, a cell is partly crystallised if its cations' strongest Bragg peak is over half a perfect crystal's. Glassy ones have 0.15 to 0.4 of it, and some lie between.", "The hybrid's gaps of these glasses can miss those of real films by about 2 eV either way. Silica's is 9.9 eV against a measured 8.9 (Afanas'ev and Stesmans, 2000).", "The quick quench leaves defects in some films, such as molecules of water, or silicon with under four anions."], "this_stack": {"electron_barrier_ev": 0.517, "hole_barrier_ev": 3.684, "r2scan_gap_at_one_k_point_ev": 2.067}, "mean_of_all_stacks": {"electron_barrier_ev": 0.788, "hole_barrier_ev": 3.415, "percent_with_a_gap": 100.0}, "partly_crystallised": false, "strongest_bragg_peak_of_the_cations": 0.229, "closest_pair_across_without_hydrogen": {"atoms": "Se–O", "angstrom": 2.84}, "hydrogens_on_no_anion": 0, "oxygens_with_two_or_more_hydrogens": 0, "quench_ps": 14.4, "structure_from_learned_potential": {"lattice_angstrom": [[11.424, 0.0, 0.0], [-5.712, 9.894, 0.0], [0.0, 0.0, 23.734]], "sites_fractional": [["W", 0.1529, 0.6659, 0.0604], ["Se", 0.8205, 0.3318, 0.99], ["Se", 0.8174, 0.3301, 0.1297], ["W", 0.3198, 0.9982, 0.0593], ["Se", 0.9863, 0.6639, 0.9902], ["Se", 0.986, 0.6652, 0.1302], ["W", 0.1526, 0.1644, 0.0596], ["Se", 0.8205, 0.8309, 0.9889], ["Se", 0.8198, 0.8313, 0.1296], ["W", 0.3212, 0.4976, 0.0603], ["Se", 0.987, 0.1656, 0.9894], ["Se", 0.986, 0.1631, 0.1303], ["W", 0.4866, 0.8313, 0.0593], ["Se", 0.151, 0.4963, 0.9926], ["Se", 0.1538, 0.498, 0.1299], ["W", 0.4864, 0.3327, 0.0588], ["Se", 0.1529, 0.9976, 0.9895], ["Se", 0.1536, 0.9978, 0.1296], ["W", 0.6538, 0.6647, 0.0594], ["Se", 0.3188, 0.3314, 0.9892], ["Se", 0.32, 0.3307, 0.1299], ["W", 0.8214, 0.9979, 0.059], ["Se", 0.4867, 0.6645, 0.9895], ["Se", 0.4874, 0.6656, 0.1297], ["W", 0.6532, 0.1653, 0.0591], ["Se", 0.319, 0.8303, 0.9896], ["Se", 0.3209, 0.8326, 0.1295], ["W", 0.8194, 0.4981, 0.0601], ["Se", 0.4865, 0.1651, 0.9889], ["Se", 0.4863, 0.1668, 0.128], ["W", 0.9861, 0.8311, 0.0596], ["Se", 0.6546, 0.4988, 0.989], ["Se", 0.6521, 0.4979, 0.1298], ["W", 0.9844, 0.3289, 0.0608], ["Se", 0.6538, 0.9983, 0.9893], ["Se", 0.6547, 0.9981, 0.1283], ["O", 0.0841, 0.156, 0.395], ["O", 0.4575, 0.0436, 0.4463], ["Ta", 0.3434, 0.8488, 0.4518], ["Ta", 0.8662, 0.6684, 0.4927], ["O", 0.5254, 0.562, 0.8271], ["Ta", 0.5976, 0.0514, 0.284], ["O", 0.8639, 0.4127, 0.5373], ["Ta", 0.9826, 0.0474, 0.781], ["Ta", 0.3362, 0.3286, 0.336], ["O", 0.5024, 0.4103, 0.3847], ["O", 0.9048, 0.0728, 0.5009], ["Mg", 0.4496, 0.0822, 0.6417], ["O", 0.7487, 0.4461, 0.2892], ["Ta", 0.228, 0.4258, 0.5895], ["Ta", 0.6852, 0.9845, 0.6668], ["O", 0.3894, 0.1682, 0.7004], ["O", 0.2592, 0.8172, 0.5168], ["Ta", 0.0156, 0.5527, 0.6003], ["O", 0.3173, 0.052, 0.5818], ["O", 0.3605, 0.6856, 0.6781], ["O", 0.9895, 0.6771, 0.5545], ["O", 0.8405, 0.024, 0.6203], ["Ta", 0.0034, 0.7588, 0.8119], ["Ta", 0.9275, 0.2819, 0.8129], ["O", 0.1913, 0.3101, 0.5279], ["O", 0.4115, 0.4407, 0.7211], ["O", 0.9835, 0.474, 0.2372], ["O", 0.6589, 0.3386, 0.4545], ["O", 0.7319, 0.2233, 0.8461], ["O", 0.0481, 0.3954, 0.4438], ["Ta", 0.6253, 0.0231, 0.8174], ["Ta", 0.9823, 0.3319, 0.689], ["Ta", 0.241, 0.7279, 0.7051], ["O", 0.15, 0.1072, 0.7474], ["O", 0.094, 0.0671, 0.5796], ["O", 0.4086, 0.5635, 0.5901], ["O", 0.3092, 0.1546, 0.3611], ["O", 0.1674, 0.5439, 0.5645], ["Mg", 0.8404, 0.5071, 0.7286], ["Mg", 0.0587, 0.2318, 0.4673], ["O", 0.4774, 0.5591, 0.4757], ["O", 0.8644, 0.349, 0.7512], ["Mg", 0.5081, 0.6967, 0.5296], ["O", 0.9926, 0.4208, 0.867], ["O", 0.7352, 0.6311, 0.4315], ["O", 0.2758, 0.5739, 0.8745], ["O", 0.6994, 0.8471, 0.5382], ["O", 0.1726, 0.2269, 0.2842], ["O", 0.3305, 0.3073, 0.6125], ["O", 0.3319, 0.92, 0.7102], ["O", 0.9691, 0.3411, 0.6062], ["O", 0.6271, 0.9803, 0.7429], ["Mg", 0.9927, 0.1563, 0.3215], ["O", 0.9584, 0.1888, 0.7384], ["O", 0.7004, 0.5424, 0.5319], ["O", 0.7486, 0.8793, 0.4199], ["O", 0.8005, 0.3233, 0.3776], ["O", 0.0622, 0.2128, 0.8387], ["O", 0.445, 0.397, 0.2769], ["O", 0.0234, 0.3411, 0.3288], ["Ta", 0.7092, 0.9667, 0.478], ["O", 0.6551, 0.689, 0.3199], ["O", 0.8915, 0.6944, 0.3271], ["Mg", 0.4812, 0.6043, 0.6685], ["O", 0.1449, 0.7379, 0.6359], ["O", 0.962, 0.6195, 0.4428], ["O", 0.1002, 0.4263, 0.7746], ["O", 0.5709, 0.886, 0.3109], ["Mg", 0.6231, 0.5049, 0.3145], ["O", 0.8467, 0.4839, 0.6435], ["O", 0.8533, 0.9268, 0.7285], ["Ta", 0.1367, 0.4852, 0.3792], ["O", 0.9365, 0.8511, 0.5044], ["O", 0.7795, 0.1955, 0.2708], ["Ta", 0.7647, 0.2536, 0.5835], ["O", 0.6588, 0.5846, 0.6624], ["Ta", 0.3361, 0.0679, 0.7679], ["O", 0.1644, 0.8083, 0.3009], ["Mg", 0.6724, 0.4593, 0.6089], ["O", 0.5501, 0.9809, 0.6276], ["O", 0.2823, 0.4544, 0.3645], ["O", 0.705, 0.0891, 0.4215], ["O", 0.4997, 0.022, 0.2241], ["O", 0.8832, 0.7084, 0.7391], ["O", 0.7833, 0.193, 0.663], ["O", 0.4802, 0.061, 0.8057], ["O", 0.8704, 0.964, 0.3136], ["O", 0.1826, 0.9158, 0.7971], ["O", 0.6615, 0.4334, 0.7649], ["O", 0.3027, 0.698, 0.7847], ["Ta", 0.0754, 0.7424, 0.3631], ["O", 0.9651, 0.9062, 0.8274], ["Ta", 0.866, 0.3808, 0.3005], ["Ta", 0.8075, 0.8141, 0.3572], ["O", 0.898, 0.8189, 0.6192], ["O", 0.0013, 0.8741, 0.3876], ["Ta", 0.5651, 0.4684, 0.4626], ["O", 0.8214, 0.078, 0.8249], ["O", 0.3835, 0.2372, 0.81], ["O", 0.1969, 0.0883, 0.4811], ["O", 0.0571, 0.6457, 0.7623], ["O", 0.0922, 0.6998, 0.8647], ["O", 0.5037, 0.8392, 0.4755], ["O", 0.8416, 0.6368, 0.8526], ["O", 0.1549, 0.3404, 0.663], ["O", 0.2167, 0.8959, 0.4104], ["Ta", 0.1628, 0.0427, 0.4077], ["Mg", 0.2697, 0.2575, 0.6911], ["Mg", 0.1618, 0.8601, 0.5743], ["O", 0.6405, 0.7946, 0.6708], ["O", 0.0809, 0.5258, 0.6779], ["Ta", 0.9131, 0.9621, 0.564], ["Ta", 0.1369, 0.5797, 0.8246], ["O", 0.7103, 0.116, 0.5322], ["O", 0.0206, 0.5505, 0.3436], ["Mg", 0.8772, 0.4187, 0.4523], ["Ta", 0.7947, 0.7596, 0.6834], ["Ta", 0.6148, 0.1861, 0.4107], ["O", 0.4406, 0.3087, 0.5065], ["Ta", 0.2922, 0.1897, 0.5519], ["O", 0.6097, 0.2607, 0.6036], ["O", 0.5518, 0.8659, 0.8552], ["Mg", 0.4456, 0.6781, 0.8331], ["O", 0.2368, 0.683, 0.4024], ["Ta", 0.4993, 0.4176, 0.7826], ["O", 0.5422, 0.1406, 0.3361], ["H", 0.1921, 0.2416, 0.2445], ["H", 0.0601, 0.5637, 0.2403], ["H", 0.8546, 0.6177, 0.3008], ["H", 0.5799, 0.8054, 0.3086], ["H", 0.1569, 0.2772, 0.8336], ["H", 0.6966, 0.2825, 0.8374], ["H", 0.7546, 0.6288, 0.8457], ["H", 0.2475, 0.5251, 0.9098]]}, "structure_after_r2scan": {"lattice_angstrom": [[11.424, 0.0, 0.0], [-5.712, 9.894, 0.0], [0.0, 0.0, 23.734]], "sites_fractional": [["W", 0.1464, 0.6642, 0.0599], ["Se", 0.8126, 0.3293, 0.9893], ["Se", 0.8102, 0.3275, 0.1303], ["W", 0.3133, 0.9958, 0.0588], ["Se", 0.9787, 0.6616, 0.9895], ["Se", 0.9792, 0.6632, 0.1302], ["W", 0.146, 0.1626, 0.0588], ["Se", 0.8133, 0.8287, 0.9881], ["Se", 0.813, 0.8291, 0.1297], ["W", 0.3142, 0.4957, 0.0595], ["Se", 0.9792, 0.163, 0.9887], ["Se", 0.9793, 0.1609, 0.1301], ["W", 0.479, 0.829, 0.0591], ["Se", 0.1433, 0.494, 0.9918], ["Se", 0.1472, 0.4957, 0.1296], ["W", 0.4791, 0.3295, 0.0583], ["Se", 0.1457, 0.9953, 0.9885], ["Se", 0.1467, 0.9959, 0.1293], ["W", 0.647, 0.663, 0.0591], ["Se", 0.3122, 0.3294, 0.9881], ["Se", 0.3129, 0.3284, 0.1295], ["W", 0.814, 0.9953, 0.0587], ["Se", 0.4804, 0.6629, 0.9889], ["Se", 0.4804, 0.6632, 0.1297], ["W", 0.6455, 0.1629, 0.0592], ["Se", 0.3124, 0.8285, 0.9884], ["Se", 0.3135, 0.8302, 0.1299], ["W", 0.8129, 0.4954, 0.0599], ["Se", 0.4795, 0.1625, 0.988], ["Se", 0.4787, 0.1644, 0.1286], ["W", 0.979, 0.8288, 0.0592], ["Se", 0.6476, 0.4964, 0.9886], ["Se", 0.6451, 0.4954, 0.1295], ["W", 0.9768, 0.3267, 0.0604], ["Se", 0.6465, 0.9964, 0.9888], ["Se", 0.6479, 0.9957, 0.1286], ["O", 0.0851, 0.1551, 0.3958], ["O", 0.4621, 0.0433, 0.4446], ["Ta", 0.3466, 0.8492, 0.4514], ["Ta", 0.8704, 0.6713, 0.4931], ["O", 0.5303, 0.5631, 0.8255], ["Ta", 0.5958, 0.0552, 0.2826], ["O", 0.8682, 0.4142, 0.5374], ["Ta", 0.9812, 0.046, 0.7821], ["Ta", 0.3364, 0.3263, 0.3352], ["O", 0.5028, 0.4097, 0.3852], ["O", 0.9077, 0.0743, 0.501], ["Mg", 0.4539, 0.0869, 0.6418], ["O", 0.7512, 0.4477, 0.2897], ["Ta", 0.2305, 0.4256, 0.5899], ["Ta", 0.6862, 0.985, 0.6673], ["O", 0.3888, 0.167, 0.7006], ["O", 0.2671, 0.8197, 0.5174], ["Ta", 0.0187, 0.5538, 0.6006], ["O", 0.3188, 0.0533, 0.5826], ["O", 0.3628, 0.6868, 0.6772], ["O", 0.9943, 0.6789, 0.5544], ["O", 0.8441, 0.0268, 0.6212], ["Ta", 0.003, 0.7579, 0.8125], ["Ta", 0.9283, 0.2822, 0.8134], ["O", 0.1949, 0.3117, 0.5276], ["O", 0.4122, 0.4392, 0.7204], ["O", 0.9857, 0.4792, 0.238], ["O", 0.6626, 0.3415, 0.4543], ["O", 0.7335, 0.2226, 0.8469], ["O", 0.0506, 0.3964, 0.4431], ["Ta", 0.6254, 0.0231, 0.8181], ["Ta", 0.9833, 0.3316, 0.6895], ["Ta", 0.2432, 0.7268, 0.7062], ["O", 0.148, 0.1059, 0.7478], ["O", 0.0966, 0.0723, 0.5801], ["O", 0.4108, 0.5638, 0.5902], ["O", 0.3103, 0.1532, 0.3616], ["O", 0.1689, 0.5439, 0.5651], ["Mg", 0.8429, 0.5079, 0.7289], ["Mg", 0.0607, 0.2337, 0.4672], ["O", 0.4827, 0.5631, 0.4757], ["O", 0.8648, 0.3484, 0.7512], ["Mg", 0.5122, 0.6995, 0.5303], ["O", 0.9946, 0.4202, 0.8678], ["O", 0.7397, 0.6327, 0.4313], ["O", 0.2775, 0.5717, 0.8746], ["O", 0.7035, 0.8498, 0.5386], ["O", 0.1732, 0.225, 0.2844], ["O", 0.3329, 0.3089, 0.6127], ["O", 0.3319, 0.9187, 0.7112], ["O", 0.9712, 0.3401, 0.6064], ["O", 0.6285, 0.9825, 0.7431], ["Mg", 0.9942, 0.1548, 0.3216], ["O", 0.9603, 0.189, 0.7379], ["O", 0.7044, 0.5448, 0.5319], ["O", 0.7519, 0.8802, 0.42], ["O", 0.8038, 0.3252, 0.3771], ["O", 0.0624, 0.2122, 0.8388], ["O", 0.4459, 0.3943, 0.2766], ["O", 0.0234, 0.3399, 0.3284], ["Ta", 0.7119, 0.968, 0.4772], ["O", 0.6583, 0.6865, 0.3201], ["O", 0.8968, 0.6963, 0.3263], ["Mg", 0.4836, 0.6046, 0.6688], ["O", 0.1461, 0.7373, 0.6367], ["O", 0.9659, 0.622, 0.4434], ["O", 0.1, 0.4254, 0.7751], ["O", 0.5739, 0.8941, 0.3142], ["Mg", 0.6226, 0.5021, 0.3129], ["O", 0.8497, 0.4842, 0.6435], ["O", 0.8519, 0.9266, 0.7287], ["Ta", 0.1384, 0.4847, 0.3782], ["O", 0.9412, 0.8545, 0.5046], ["O", 0.778, 0.1982, 0.2686], ["Ta", 0.767, 0.2543, 0.5835], ["O", 0.661, 0.5863, 0.6625], ["Ta", 0.3361, 0.067, 0.7685], ["O", 0.1731, 0.8114, 0.3023], ["Mg", 0.6753, 0.4614, 0.609], ["O", 0.5514, 0.9823, 0.6282], ["O", 0.2831, 0.4519, 0.3641], ["O", 0.7114, 0.0939, 0.422], ["O", 0.4946, 0.0222, 0.2238], ["O", 0.8899, 0.7118, 0.7379], ["O", 0.7835, 0.194, 0.6632], ["O", 0.4804, 0.0611, 0.8062], ["O", 0.8721, 0.9622, 0.3136], ["O", 0.1819, 0.9158, 0.7975], ["O", 0.6622, 0.433, 0.7626], ["O", 0.303, 0.694, 0.7843], ["Ta", 0.0792, 0.7431, 0.3629], ["O", 0.9641, 0.9048, 0.8279], ["Ta", 0.8679, 0.3812, 0.2991], ["Ta", 0.8094, 0.8123, 0.3569], ["O", 0.8998, 0.8199, 0.6186], ["O", 0.0041, 0.8743, 0.3872], ["Ta", 0.5686, 0.4708, 0.4622], ["O", 0.823, 0.0784, 0.8238], ["O", 0.3847, 0.2375, 0.8099], ["O", 0.2019, 0.0902, 0.4816], ["O", 0.058, 0.6435, 0.7634], ["O", 0.0919, 0.699, 0.8651], ["O", 0.5085, 0.8411, 0.4754], ["O", 0.8385, 0.6331, 0.85], ["O", 0.1572, 0.3412, 0.6631], ["O", 0.217, 0.8951, 0.4126], ["Ta", 0.1643, 0.0426, 0.4082], ["Mg", 0.2694, 0.2557, 0.6913], ["Mg", 0.1685, 0.8601, 0.5746], ["O", 0.642, 0.7957, 0.6704], ["O", 0.0842, 0.526, 0.6785], ["Ta", 0.9156, 0.9655, 0.5644], ["Ta", 0.1378, 0.5791, 0.8262], ["O", 0.7125, 0.1163, 0.5325], ["O", 0.0226, 0.5506, 0.3444], ["Mg", 0.8815, 0.4209, 0.4519], ["Ta", 0.7977, 0.7614, 0.6831], ["Ta", 0.6192, 0.1896, 0.41], ["O", 0.445, 0.3126, 0.5073], ["Ta", 0.2948, 0.1914, 0.552], ["O", 0.6127, 0.2632, 0.6033], ["O", 0.5529, 0.8656, 0.8551], ["Mg", 0.4481, 0.6769, 0.8346], ["O", 0.2387, 0.6833, 0.4027], ["Ta", 0.5011, 0.4169, 0.7817], ["O", 0.5446, 0.1461, 0.3358], ["H", 0.191, 0.2352, 0.2444], ["H", 0.063, 0.5687, 0.236], ["H", 0.8564, 0.6159, 0.3018], ["H", 0.57, 0.8089, 0.3061], ["H", 0.1579, 0.2757, 0.8351], ["H", 0.6963, 0.2816, 0.8419], ["H", 0.7517, 0.6286, 0.8485], ["H", 0.2488, 0.5254, 0.9105]]}, "definitions": "The barrier for holes is the channel's valence edge less the insulator's, and that for electrons is the insulator's conduction edge less the channel's. By our own rule, the glass's valence edge passes over one filled level for every 20 anions, which in oxides usually puts it 0.2 to 0.7 eV under the highest, and with nitrogen can put it further. Its conduction edge passes over up to as many empty levels that are spread over fewer than ten atoms.", "run_times": ["r²SCAN and HSE06 on the channel in our DFT code, 2 runs (3 to 12 atoms): 24 to 45 s each on 16 vCPUs (AMD EPYC, Intel Xeon).", "melt, quench and vibrations of the glass with PET-MAD, 6 runs (104 atoms): 2,149 to 2,491 s each on 4 vCPUs (AMD EPYC).", "r²SCAN relaxation of the glass in our DFT code, 6 runs (104 atoms): 191 to 600 s each on 16 vCPUs (AMD EPYC, Intel Xeon).", "levels of the glass in our DFT code, once with HSE06 and twice with dielectric-dependent PBE0, 6 runs (104 atoms): 211 to 455 s each on 16 vCPUs (AMD EPYC, Intel Xeon).", "melt and quench of the film with PET-MAD, 16 runs (134 atoms): 938 to 2,247 s each on 4 vCPUs (AMD EPYC, Intel Xeon).", "relaxation of the sheet on the film with PET-MAD and D3, 16 runs (170 atoms): 313 to 1,190 s each on 4 vCPUs (AMD EPYC, Intel Xeon).", "r²SCAN+rVV10 relaxation of the stack in our DFT code, 16 runs (170 atoms): 83 to 154 s each on 16 vCPUs (AMD EPYC)."]}